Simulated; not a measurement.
{"formula": "(NH4)2Ge7O15", "space_group": "C2/c", "property": "electric field gradients and quadrupole couplings", "method": {"name": "r²SCAN", "program": "dft", "known_error": "In our tests on 74 crystals, 83 quadrupole couplings of various elements lay typically 10% from the measured ones, and within 25% four times in five, though small ones can be far off."}, "notes": ["The gradients are for atoms at rest. Vzz is the tensor's principal value of largest size. A coupling is the size of eQVzz/h, for the isotope's tabulated quadrupole moment Q (Stone, IAEA, INDC(NDS)-0833, 2021). A site's number counts its element's sites in the structure's order.", "Our tests had no ²H, and no ¹⁴N in a molecule. Where water or a CH₃, NH₃ or NH₄ group turns, a measured coupling is an average, and can be far smaller.", "The remaining notes are on the crystal's structure and ground state.", "The gap in r²SCAN is typically 20 to 30% too narrow, by our tests."], "caution": "Some of these results are doubtful; see the notes after them.", "structure": {"cell": {"a": 13.073, "b": 7.295, "c": 15.207, "beta": 103.61}, "sites": [["N", "8f", 0.0447, 0.1256, 0.429], ["H", "8f", 0.034, 0.1534, 0.0784], ["H", "8f", 0.061, 0.0122, 0.9197], ["H", "8f", 0.0729, 0.2066, 0.3848], ["H", "8f", 0.0851, 0.1609, 0.4934], ["Ge", "4c", 0.25, 0.25, 0], ["Ge", "8f", 0.0448, 0.3976, 0.8532], ["Ge", "8f", 0.1836, 0.4507, 0.6238], ["Ge", "8f", 0.2403, 0.0254, 0.663], ["O", "4e", 0, 0.7182, 0.25], ["O", "8f", 0.0549, 0.4722, 0.1171], ["O", "8f", 0.1066, 0.2385, 0.9312], ["O", "8f", 0.1273, 0.4209, 0.3336], ["O", "8f", 0.1595, 0.2091, 0.6154], ["O", "8f", 0.1975, 0.1691, 0.0999], ["O", "8f", 0.2252, 0.0085, 0.2735], ["O", "8f", 0.2324, 0.493, 0.0317]], "relaxed_in": "r²SCAN", "starting_structure": "a calculated one from the Materials Project"}, "values": {"sites": {"N": {"Vzz_1e21_V_per_m2": -0.8, "asymmetry": 0.28, "Vzz_axis": "towards a neighbouring H", "isotope": "14N", "quadrupole_coupling_size_MHz": 0.398, "highest_NQR_line_MHz": 0.326}, "H1": {"Vzz_1e21_V_per_m2": 2.9, "asymmetry": 0.01, "isotope": "2H", "quadrupole_coupling_size_MHz": 0.201, "highest_NQR_line_MHz": 0.151}, "H2": {"Vzz_1e21_V_per_m2": 2.36, "asymmetry": 0.01, "isotope": "2H", "quadrupole_coupling_size_MHz": 0.163, "highest_NQR_line_MHz": 0.122}, "H3": {"Vzz_1e21_V_per_m2": 2.98, "asymmetry": 0.01, "isotope": "2H", "quadrupole_coupling_size_MHz": 0.206, "highest_NQR_line_MHz": 0.155}, "H4": {"Vzz_1e21_V_per_m2": 2.84, "asymmetry": 0.02, "isotope": "2H", "quadrupole_coupling_size_MHz": 0.196, "highest_NQR_line_MHz": 0.148}, "Ge1": {"Vzz_1e21_V_per_m2": -4.13, "asymmetry": 0.47, "isotope": "73Ge", "quadrupole_coupling_size_MHz": 19.6, "highest_NQR_line_MHz": 3.2}, "Ge2": {"Vzz_1e21_V_per_m2": -6.39, "asymmetry": 0.69, "isotope": "73Ge", "quadrupole_coupling_size_MHz": 30.3, "highest_NQR_line_MHz": 4.85}, "Ge3": {"Vzz_1e21_V_per_m2": 8.09, "asymmetry": 0.88, "isotope": "73Ge", "quadrupole_coupling_size_MHz": 38.4, "highest_NQR_line_MHz": 5.98}, "Ge4": {"Vzz_1e21_V_per_m2": -3.9, "asymmetry": 0.65, "isotope": "73Ge", "quadrupole_coupling_size_MHz": 18.5, "highest_NQR_line_MHz": 2.97}, "O1": {"Vzz_1e21_V_per_m2": 10.9, "asymmetry": 0.64, "isotope": "17O", "quadrupole_coupling_size_MHz": 6.77, "highest_NQR_line_MHz": 1.9}, "O2": {"Vzz_1e21_V_per_m2": 11.8, "asymmetry": 0.61, "isotope": "17O", "quadrupole_coupling_size_MHz": 7.28, "highest_NQR_line_MHz": 2.06}, "O3": {"Vzz_1e21_V_per_m2": 11.3, "asymmetry": 0.75, "isotope": "17O", "quadrupole_coupling_size_MHz": 7.02, "highest_NQR_line_MHz": 1.94}, "O4": {"Vzz_1e21_V_per_m2": -10.0, "asymmetry": 0.97, "isotope": "17O", "quadrupole_coupling_size_MHz": 6.2, "highest_NQR_line_MHz": 1.65}, "O5": {"Vzz_1e21_V_per_m2": 11.0, "asymmetry": 0.7, "isotope": "17O", "quadrupole_coupling_size_MHz": 6.82, "highest_NQR_line_MHz": 1.9}, "O6": {"Vzz_1e21_V_per_m2": 10.9, "asymmetry": 0.64, "isotope": "17O", "quadrupole_coupling_size_MHz": 6.74, "highest_NQR_line_MHz": 1.89}, "O7": {"Vzz_1e21_V_per_m2": 12.5, "asymmetry": 0.52, "isotope": "17O", "quadrupole_coupling_size_MHz": 7.74, "highest_NQR_line_MHz": 2.22}, "O8": {"Vzz_1e21_V_per_m2": 11.5, "asymmetry": 0.67, "isotope": "17O", "quadrupole_coupling_size_MHz": 7.13, "highest_NQR_line_MHz": 1.99}}}, "ground_state": {"method": "r²SCAN", "program": "dft", "energy_above_hull_meV_per_atom": 2, "magnetic_order": "none"}, "notes_on_the_results": {"notes": ["By Löwdin's projections, N's p orbital along the axis of Vzz holds 1.43 electrons, and the two across it 1.40 each on average. These counts move charge from anions to cations, so they compare only between sites with like neighbours, and to about 0.03 electron. In our tests an imbalance of under 0.2 electron followed the gradient poorly.", "Where the asymmetry is near 1, Vzz's sign and axis say little."]}, "run_times": {"this_property": ["r²SCAN single point with electric field gradients (64 atoms, 64 k-points): 31 s on 16 vCPUs (Intel Xeon).", "r²SCAN single point (64 atoms, 64 k-points): 46 s on 16 vCPUs (AMD EPYC).", "Together these used 21 vCPU-minutes."]}}